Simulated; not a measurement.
{"formula": "Mg2Au4ZnIn", "space_group": "R-3m", "property": "Mössbauer parameters", "of": {"nucleus": "197Au"}, "method": {"name": "r²SCAN", "program": "dft", "known_error": "Those of linear gold(I) were 11 to 38% too small, and those of square-planar gold(III) up to 1.9 mm/s off, most of all where the measured one is near zero."}, "notes": ["Spin–orbit coupling is left out, which can move the gradients at and beside Au and In. In our tests it moved some heavy elements' by next to nothing, and Bi's in Bi₂Se₃ by over half.", "The line was fitted to shifts from −1.47 to +2.45 mm/s, so one outside that range may be further off."], "caution": "Some of these results are doubtful; see the notes after them.", "structure": {"cell": {"a": 4.61, "c": 22.893}, "sites": [["Mg", "6c", 0, 0, 0.2506], ["Au", "6c", 0, 0, 0.118], ["Au", "6c", 0, 0, 0.3705], ["Zn", "3a", 0, 0, 0], ["In", "3b", 0, 0, 0.5]], "relaxed_in": "r²SCAN", "starting_structure": "a calculated one from the Alexandria database"}, "values": {"sites": {"Au1": {"isomer_shift_mm_per_s": null, "quadrupole_splitting_mm_per_s": -0.1, "Vzz_1e21_V_per_m2": -0.92, "asymmetry": 0, "Vzz_axis": "along c (towards a neighbouring Zn)"}, "Au2": {"isomer_shift_mm_per_s": null, "quadrupole_splitting_mm_per_s": 0.28, "Vzz_1e21_V_per_m2": 2.64, "asymmetry": 0, "Vzz_axis": "along c (along its bonds to In and Mg)"}}}, "ground_state": {"method": "r²SCAN", "program": "dft", "energy_above_hull_meV_per_atom": 24, "magnetic_order": "none"}, "notes_on_the_results": {"notes": ["The parameters are for atoms at rest. Velocities are for the γ ray of 77.3 keV. The splitting has the sign of eQVzz, for the ground level's tabulated quadrupole moment Q of +547 mb (Stone, IAEA, INDC(NDS)-0833, 2021). A site's number counts its element's sites in the structure's order.", "At Au1 the isomer shift comes out as +3.83 mm/s.", "At Au1, a coarser mesh of k-points changes the quadrupole splitting by 0.01 mm/s.", "At Au2 the isomer shift comes out as +2.68 mm/s.", "At Au2, a coarser mesh of k-points changes the quadrupole splitting by 0.02 mm/s.", "By Löwdin's projections in the DFT code, Au1's d orbitals hold 9.77 electrons, and dxy + dx²−y² − (dxz + dyz)/2 − dz² is −0.02, with z along the axis of Vzz; Au2's d orbitals hold 9.80 electrons, and dxy + dx²−y² − (dxz + dyz)/2 − dz² is +0.01, with z along the axis of Vzz. These counts move charge from anions to cations, so they compare only between sites with like neighbours, and to about 0.03 electron. A positive imbalance makes Vzz more positive, but uneven p orbitals, which aren't counted, often outweigh it.", "The isomer shift is against a source in Pt, from the density at the nucleus by a straight line that is fitted to the measured shifts of 12 sites. It misses those by nearly a fifth of their range, so the shift isn't given as a value."]}, "run_times": {"this_property": ["r²SCAN single point with electric field gradients (8 atoms, 2,916 k-points): 49 s on 4 vCPUs (Intel Xeon).", "r²SCAN single point with electric field gradients on a coarser k-mesh as a check (8 atoms, 1,372 k-points): 52 s on 4 vCPUs (Intel Xeon).", "r²SCAN single point (8 atoms, 784 k-points): 24 s on 4 vCPUs (AMD EPYC).", "Together these used 8.3 vCPU-minutes."]}}